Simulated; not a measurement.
{"formula": "Ca3Pd2Ag3", "space_group": "P-62m", "property": "orbital make-up of the electronic states", "method": {"name": "r²SCAN, with Löwdin's projections of the states", "program": "our DFT code", "known_error": "In our tests on 61 crystals, our DFT code and VASP agreed within 0.05 eV on a centre and 1 point on a share nine times in ten, but another choice of orbitals often changes a share by 10 to 60% of itself, and typically moves a centre by 0.1 eV, or by 0.3 for an early metal's d and 0.7 for a metal's p."}, "notes": ["Our DFT code projects the states on free atoms' orbitals, made orthogonal by Löwdin's method, and our own script averages over energy, so counts and shares are approximate.", "A shell's centre is the mean energy of the middle 80% of its filled states, over all its element's atoms, and its marks are the means around their 10% and 90% points. Its count includes its share of the bonds, so a formally empty shell has one too.", "Energies are from the Fermi level, and states are counted down to −12 eV. A shell may have gaps between its marks, so its centre is a mean and needn't be a level. Weight in a distant band can pull a mark far out, and the centre too.", "Densities of states are of both spins, and are converged to about 5%, except beside narrow peaks and in dips. Those at the Fermi level are averaged over about 0.1 eV, so beside a steep edge they take in its tail.", "The empty d shell of Ca is projected on for the shares, and not for the counts.", "The d shell of Ca is wide enough to take in part of the neighbours' states, so its weight at the Fermi level can be too high."], "caution": "Some of these results are doubtful; see the notes after them.", "structure": {"cell": {"a": 7.159, "c": 4.018}, "sites": [["Ca", "3f", 0.3946, 0, 0], ["Pd", "2d", "1/3", "2/3", 0.5], ["Ag", "3g", 0.7672, 0, 0.5]], "relaxed_in": "r²SCAN", "starting_structure": "a calculated one from the Alexandria database"}, "values": {"filled_shells": {"Pd 4d": {"electrons_per_atom": 9.7, "centre_eV": -2.76, "lower_mark_eV": -3.9, "upper_mark_eV": -2.1}, "Ag 4d": {"electrons_per_atom": 9.9, "centre_eV": -4.9, "lower_mark_eV": -5.5, "upper_mark_eV": -4.0}}, "states_at_the_fermi_level_per_eV_per_atom": 0.37, "mean_states_per_eV_per_atom_in_ranges_from_the_fermi_level": {"−1.5 to 0 eV": 0.31, "−0.3 to 0 eV": 0.38, "0 to 0.3 eV": 0.35, "0 to 1.5 eV": 0.49}, "shares_at_the_fermi_level_percent": {"Ca 3d": 33, "Pd 4d": 9, "Ag 4d": 4, "the rest": 54}, "states_at_the_fermi_level_per_eV_per_atom_of_its_element": {"Ca 3d": 0.33, "Pd 4d": 0.13, "Ag 4d": 0.038}}, "ground_state": {"method": "r²SCAN", "program": "our DFT code", "energy_above_hull_meV_per_atom": 26, "magnetic_order": "none"}, "notes_on_the_results": {"notes": ["Within 1.5 eV of the Fermi level the density of states, per eV and atom and averaged over about 0.1 eV, is highest (0.86) at +1.45 eV. Within 1.5 eV of the Fermi level it is lowest (0.24) at −0.60 eV.", "The rest of the states lies in shells that aren't named, such as most elements' outer s, or in no orbital, as between the atoms. At the Fermi level it is so large that the named shells are a poor description. Most metals' empty p shells aren't projected on, so their neighbours' counts and shares take in part of that weight."]}, "run_times": {"this_property": ["Our DFT code, r²SCAN single point with density of states, 2 runs (8 atoms, 324 k-points, 1,936-point k-mesh for the density of states): 61 to 95 s each on 4 vCPUs (AMD EPYC).", "Of these, the runs added for the analysis of the shells (methods run: r²SCAN) used 6.3 vCPU-minutes.", "Of these, the runs added for the analysis of the Fermi level (methods run: r²SCAN) used 4.1 vCPU-minutes.", "A calculation may also rest on runs that weren't added for it."]}}